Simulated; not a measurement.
{"formula": "Ti3V3Au2", "space_group": "Pmm2", "property": "a calculation that gave no result", "of": {"calculation": "magnetocrystalline anisotropy", "settings": {"functional": "r2SCAN", "self-consistent": false}}, "method": {"name": "magnetocrystalline anisotropy, for the crystal as relaxed in r²SCAN", "program": "dft"}, "notes": ["The remaining notes are on the crystal's structure and ground state.", "r²SCAN can give a metal moments that are too large, or that the real one lacks, and can choose the wrong order.", "r²SCAN's large moments on V made several metals' volumes over 5% too large in our tests."], "caution": "The crystal's structure or ground state is in some doubt; see the notes after the results.", "structure": {"cell": {"a": 4.985, "b": 5.001, "c": 4.987}, "sites": [["Ti", "1a", 0, 0, 0], ["Ti", "2h", 0.5, 0.2492, 0.2608], ["V", "1a", 0, 0, 0.4992], ["V", "2f", 0.2494, 0.5, 0.7463], ["Au", "1b", 0, 0.5, 0.2493], ["Au", "1c", 0.5, 0, 0.7585]], "relaxed_in": "r²SCAN", "starting_structure": "a calculated one from the Open Quantum Materials Database"}, "ground_state": {"method": "r²SCAN", "program": "dft", "energy_above_hull_meV_per_atom": 6, "magnetic_order": "ferrimagnetic", "kind_of_order_is_decided_in_this_method": false}, "notes_on_the_results": {"notes": ["The anisotropy is not settled, since the spins' response to spin–orbit coupling comes out unstable. An unstable response may be the method's fault, or the calculated collinear order may be no minimum.", "The remaining notes are on the crystal's structure and ground state.", "The magnetic order is undecided, since most of the net moment is that of V spins, alone or in chains or layers, on which the other spins' couplings largely cancel, and no order was obtained that differs only in that these alternate."]}, "run_times": {"this_calculation": ["r²SCAN single point with force-theorem magnetic anisotropy, stopped by an error, 3 runs (8 atoms, 384 k-points, spin-polarised): 81 s to 2.6 min each on 16 vCPUs, summing to 6.2 min."]}}